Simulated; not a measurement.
{"formula": "Y2PtZn5", "space_group": "Cmcm", "property": "optical response and colour of a metal", "method": {"name": "r²SCAN", "program": "dft", "known_error": "In our tests on 21 metals, its reflectance near 633 nm missed the measured one by 4 percentage points in the median, but by 19 to 28 in copper, TiN and AuAl₂, and in an earlier test by 38 in VN."}, "notes": ["The spectrum is that of independent particles, without local fields or spin–orbit coupling. The free electrons' damping isn't calculated, but taken as 0.1 eV. The transitions between bands are smeared by 0.1 eV, and their lifetimes, which would smooth peaks and dips, are left out.", "A reflectance is a flat surface's at normal incidence, and the colour is that of its mirror reflection in daylight. They and ε are means over polarisations. The film is free-standing and has that mean ε, and the sunlight is AM1.5G. The sphere is far smaller than the wavelength, and a value for a range is a mean over photon energy.", "The lowest plasmon is taken as the first energy at which ε₁ rises through zero with an ε₂ under 2, or under 5 if that zero is sharp. The strongest peak of energy loss can lie far higher. Over 8 eV ε₁ often grazes zero, so the plasmon can be many eV wide, and another zero could have counted. Its energy hasn't been tested against measurement."], "values": {"unscreened_plasma_energy_of_free_electrons_eV": 3.83, "least_unscreened_plasma_energy_over_polarisations_eV": 2.73, "polarisation_of_plasmon_and_onset": "along a", "lowest_plasmon_eV": 13.11, "interband_onset_eV": null, "reflectance_percent": {"450 nm": 51, "550 nm": 68, "633 nm": 74, "650 nm": 75}, "permittivity_at_633_nm": {"ε1": -16, "ε2": 14}, "interband_ε2": {"0.5 eV": 101, "0.75 eV": 75, "1 eV": 63, "1.25 eV": 45, "1.5 eV": 30, "2 eV": 13, "3 eV": 7.3, "5 eV": 6.9}, "plasmonic_quality_−ε1/ε2_at_633_nm": 1.1, "colour_CIELAB": {"L*": 86, "a*": -1, "b*": 15, "C*": 15}, "sunlight_absorbed_by_an_opaque_piece_percent": 30, "daylight_through_a_10_nm_film_percent": 34, "width_of_hyperbolic_range_eV": 0.0, "absorption_of_a_small_sphere_in_water_um2_per_um3": {"400 to 700 nm": 25, "700 to 1350 nm": 3.1}, "mean_interband_ε2_from_800_to_2500_nm": 60}, "structure": {"cell": {"a": 4.132, "b": 16.015, "c": 8.893}, "sites": [["Y", "4a", 0, 0, 0], ["Y", "4c", 0, 0.188, 0.25], ["Pt", "4c", 0, 0.5514, 0.25], ["Zn", "4c", 0, 0.3939, 0.25], ["Zn", "8f", 0, 0.1918, 0.6089], ["Zn", "8f", 0, 0.3505, 0.5199]], "relaxed_in": "r²SCAN", "starting_structure": "a calculated one from the Alexandria database"}, "ground_state": {"method": "r²SCAN", "program": "dft", "energy_above_hull_meV_per_atom": 42, "magnetic_order": "none"}, "notes_on_the_results": {"notes": ["The free electrons' plasma energy is 3.83 eV (5.0 along a, 2.7 along b and 3.4 along c). The plasmon is given for light polarised along a, where the crystal conducts best. That polarisation's ε₁ first rises through zero at 3.24 eV, but with an ε₂ of 7.9 that is too damped to count as a plasmon. The lowest zero that is sharp, or has little loss, is the plasmon at 13.11 eV.", "Up to 8 eV, the mean ε₂ of the transitions between bands has a local peak of 11 at 4.0 eV. For light polarised along a, the ε₂ of the transitions between bands is already over 1 at 0.3 eV, the lowest energy that is looked at, so no onset is given. A clear window, in which it stays under 1 just above the plasmon, is looked for only where the plasmon lies under 5 eV.", "At 633 nm, depending on the polarisation, it reflects 72% along a, 76% along b and 76% along c, a contrast of 4 points.", "Between 0.5 and 5 eV, a small sphere of it in water absorbs with its most prominent peak at 3.04 eV, where its cross-section for each volume is 44 μm² per μm³ and ε is −2.4 + 5.9i for the polarisation that absorbs most. By 5 eV that cross-section has risen further, to 77. The sphere's plasmon needs ε₁ near −3.5 and a small ε₂.", "From 3.25 eV to 4.03 eV, ε₁ is negative for one polarisation and positive for another, and that is the widest of several such stretches. But to count as hyperbolic it has to be larger in size than ε₂ in both, and no such range is 0.05 eV wide. Within that stretch it comes nearest at 3.52 eV, where ε is 0.94 + 8.9i along a, 1.5 + 8.0i along b and −1.2 + 8.8i along c."]}, "run_times": {"this_property": ["r²SCAN single point with independent-particle optics (16 atoms, 270 k-points, 219 bands, k·p interpolation between the k-points): 88 s on 16 vCPUs (AMD EPYC)."]}}